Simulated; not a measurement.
{"formula": "Ba3Au2In9", "space_group": "Immm", "property": "orbital make-up of the electronic states", "method": {"name": "r²SCAN, with Löwdin's projections of the states", "program": "our DFT code", "known_error": "In our tests on 61 crystals, our DFT code and VASP agreed within 0.05 eV on a centre and 1 point on a share nine times in ten, but another choice of orbitals often changes a share by 10 to 60% of itself, and typically moves a centre by 0.1 eV, or by 0.3 for an early metal's d and 0.7 for a metal's p."}, "notes": ["Our DFT code projects the states on free atoms' orbitals, made orthogonal by Löwdin's method, and our own script averages over energy, so counts and shares are approximate.", "A shell's centre is the mean energy of the middle 80% of its filled states, over all its element's atoms, and its marks are the means around their 10% and 90% points. Its count includes its share of the bonds, so a formally empty shell has one too.", "Energies are from the Fermi level, and states are counted down to −12 eV, or −17 for Ba 5p, In 5s and In 5p. A shell may have gaps between its marks, so its centre is a mean and needn't be a level. Weight in a distant band can pull a mark far out, and the centre too.", "Densities of states are of both spins, and are converged to about 5%, except beside narrow peaks and in dips. Those at the Fermi level are averaged over about 0.1 eV, so beside a steep edge they take in its tail.", "The rest of the states lies in shells that aren't named, such as most elements' outer s, or in no orbital, as between the atoms. Most metals' empty p shells aren't projected on, so their neighbours' counts and shares take in part of that weight.", "The empty d shell of Ba is projected on for the shares, and not for the counts.", "The d shell of Ba is wide enough to take in part of the neighbours' states, so its weight at the Fermi level can be too high.", "These states are calculated without spin–orbit coupling, which would split Au 5d, Ba 5p and In 5p."], "structure": {"cell": {"a": 4.947, "b": 11.158, "c": 14.301}, "sites": [["Ba", "2a", 0, 0, 0], ["Ba", "4i", 0, 0, 0.3137], ["Au", "4h", 0, 0.218, 0.5], ["In", "2d", 0.5, 0, 0.5], ["In", "8l", 0, 0.2797, 0.133], ["In", "8l", 0, 0.366, 0.3383]], "relaxed_in": "r²SCAN", "starting_structure": "a calculated one from the Alexandria database"}, "values": {"filled_shells": {"Ba 5p": {"electrons_per_atom": 5.9, "centre_eV": -13.81, "lower_mark_eV": -14.0, "upper_mark_eV": -13.2}, "Au 5d": {"electrons_per_atom": 9.7, "centre_eV": -4.48, "lower_mark_eV": -5.3, "upper_mark_eV": -3.5}, "In 5s": {"electrons_per_atom": 1.2, "centre_eV": -5.48, "lower_mark_eV": -8.0, "upper_mark_eV": -1.9}, "In 5p": {"electrons_per_atom": 2.3, "centre_eV": -2.65, "lower_mark_eV": -7.4, "upper_mark_eV": -0.5}}, "states_at_the_fermi_level_per_eV_per_atom": 0.4, "mean_states_per_eV_per_atom_in_ranges_from_the_fermi_level": {"−1.5 to 0 eV": 0.51, "−0.3 to 0 eV": 0.43, "0 to 0.3 eV": 0.35, "0 to 1.5 eV": 0.37}, "shares_at_the_fermi_level_percent": {"In 5p": 49, "Ba 5d": 28, "In 5s": 12, "Au 5d": 3, "the rest": 8}, "states_at_the_fermi_level_per_eV_per_atom_of_its_element": {"Ba 5d": 0.51, "Au 5d": 0.081, "In 5s": 0.073, "In 5p": 0.31}}, "ground_state": {"method": "r²SCAN", "program": "our DFT code", "energy_above_hull_meV_per_atom": 84, "magnetic_order": "none"}, "notes_on_the_results": {"notes": ["Within 1.5 eV of the Fermi level the density of states, per eV and atom and averaged over about 0.1 eV, is highest (0.64) at −0.85 eV. Within 1.5 eV of the Fermi level it is lowest (0.33) at +1.25 eV."]}, "run_times": {"this_property": ["Our DFT code, r²SCAN single point with density of states, 2 runs (14 atoms, 8×8×8 k-mesh, 15×15×15 k-mesh for the density of states): 4.3 to 5.6 min each on 16 vCPUs (Intel Xeon).", "Of these, the runs added for the analysis of the shells (methods run: r²SCAN) used 90 vCPU-minutes.", "Of these, the runs added for the analysis of the Fermi level (methods run: r²SCAN) used 69 vCPU-minutes.", "A calculation may also rest on runs that weren't added for it."]}}